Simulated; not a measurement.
{"formula": "B", "space_group": "R-3m", "property": "core-level binding energy in X-ray photoemission", "of": {"line": "B 1s"}, "method": {"name": "HSE06 without the valence electrons' spin–orbit coupling, with a core electron taken out of one atom in a supercell of 96 atoms, and the valence electrons relaxed (ΔSCF)", "program": "dft", "known_error": "In our tests without moments, this calculation in HSE06 missed 25 measured lines of B to Ti by 0.45 eV on average, mostly on the low side."}, "notes": ["The hole leaves the supercell charged. The DFT code adds 0.26 eV for its periodic images, with the electrons' permittivity of 7.4 to 9.9 that it gives in r²SCAN.", "Counted from the valence band's top, an energy tells as much of that top as of the atom's charge, and a spectrum that is counted from the Fermi level would lie higher.", "The sites of B are numbered as the structure lists them, and a value without a site is the mean over its atoms.", "The energies are the calculation's own, with no measured line to set their scale. In the supercell, the DFT code's search for a lower state of the electrons was off. Satellites, vibrations and surfaces are left out.", "The remaining notes are on the crystal's structure and ground state.", "The gap in r²SCAN is typically 20 to 30% too narrow, by our tests."], "caution": "The crystal's structure or ground state is in some doubt; see the notes after the results.", "values": {"binding_energy_from_the_valence_band_top_eV": 187.55, "binding_energy_from_the_valence_band_top_by_site_eV": {"B1": 186.76, "B2": 188.34}, "counted_from": "the valence band's top"}, "structure": {"cell": {"a": 4.899, "c": 12.514}, "sites": [["B", "18h", 0.1185, 0.8815, 0.3914], ["B", "18h", 0.1371, 0.8629, 0.1424]], "relaxed_in": "r²SCAN", "starting_structure": "a measured one from the Crystallography Open Database"}, "ground_state": {"method": "r²SCAN", "program": "dft", "energy_above_hull_meV_per_atom": 0, "magnetic_order": "none"}, "notes_on_the_results": {"notes": ["The same calculation in plain r²SCAN gives a mean of 188.15 eV. Part of that difference is the core's own, and alike in all of the element's crystals.", "The remaining notes are on the crystal's structure and ground state.", "Learned potentials relaxed some other structures of this formula and put them higher, and DFT didn't calculate them, so one may still be lower."]}, "run_times": {"this_property": ["HSE06 single point (12 atoms, 128 k-points): 8 s on 16 vCPUs (AMD EPYC).", "r²SCAN DFPT permittivity and Born charges with their ground state (12 atoms, 6×6×6 k-mesh, 6×6×6 k-mesh for the density and further k-points of its own for the field's response): 7 s on 16 vCPUs (AMD EPYC).", "pydefect, image-charge correction: 2 s on 4 vCPUs (Intel Xeon).", "HSE06 ΔSCF core-level binding energy from a ground state and a spin-polarised core-hole run, 2 runs (96 atoms, 16 k-points): 9.1 to 9.8 min each on 32 vCPUs (AMD EPYC).", "r²SCAN single point (12 atoms, 128 k-points): 7 s on 4 vCPUs (Intel Xeon).", "r²SCAN ΔSCF core-level binding energy from a ground state and a spin-polarised core-hole run, 2 runs (96 atoms, 16 k-points): 42 to 73 s each on 16 vCPUs (AMD EPYC).", "Together these used 11 vCPU-hours."]}}